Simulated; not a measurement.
{"formula": "SrYBS4", "space_group": "P2_1/m", "property": "electric field gradients and quadrupole couplings", "method": {"name": "r²SCAN", "program": "dft", "known_error": "In our tests on 74 crystals, 83 quadrupole couplings of various elements lay typically 10% from the measured ones, and within 25% four times in five, though small ones can be far off."}, "notes": ["The gradients are for atoms at rest. Vzz is the tensor's principal value of largest size. A coupling is the size of eQVzz/h, for the isotope's tabulated quadrupole moment Q (Stone, IAEA, INDC(NDS)-0833, 2021). A site's number counts its element's sites in the structure's order.", "The remaining notes are on the crystal's structure and ground state.", "The gap in r²SCAN is typically 20 to 30% too narrow, by our tests."], "caution": "Some of these results are doubtful; see the notes after them.", "values": {"sites": {"Sr": {"Vzz_1e21_V_per_m2": 2.84, "asymmetry": 0.7, "isotope": "87Sr", "quadrupole_coupling_size_MHz": 20.9, "highest_NQR_line_MHz": 3.35}, "Y": {"Vzz_1e21_V_per_m2": 6.09, "asymmetry": 0.98}, "B": {"Vzz_1e21_V_per_m2": -0.31, "asymmetry": 0.64, "Vzz_axis": "along b", "isotope": "11B", "quadrupole_coupling_size_MHz": 0.308, "highest_NQR_line_MHz": 0.164}, "S1": {"Vzz_1e21_V_per_m2": 9.25, "asymmetry": 0.02, "isotope": "33S", "quadrupole_coupling_size_MHz": 15.5, "highest_NQR_line_MHz": 7.76}, "S2": {"Vzz_1e21_V_per_m2": 9.8, "asymmetry": 0.02, "isotope": "33S", "quadrupole_coupling_size_MHz": 16.4, "highest_NQR_line_MHz": 8.22}, "S3": {"Vzz_1e21_V_per_m2": 7.81, "asymmetry": 0.02, "isotope": "33S", "quadrupole_coupling_size_MHz": 13.1, "highest_NQR_line_MHz": 6.56}}}, "structure": {"cell": {"a": 6.156, "b": 6.296, "c": 7.953, "beta": 107.51}, "sites": [["Sr", "2e", 0.2202, 0.25, 0.429], ["Y", "2e", 0.2707, 0.25, 0.947], ["B", "2e", 0.717, 0.25, 0.8107], ["S", "2e", 0.8935, 0.25, 0.0597], ["S", "2e", 0.906, 0.25, 0.651], ["S", "4f", 0.4839, 0.509, 0.2355]], "relaxed_in": "r²SCAN", "starting_structure": "a calculated one from the Alexandria database"}, "ground_state": {"method": "r²SCAN", "program": "dft", "energy_above_hull_meV_per_atom": 35, "magnetic_order": "none"}, "notes_on_the_results": {"notes": ["By Löwdin's projections, B's p orbital along the axis of Vzz holds 0.78 electrons, and the two across it 0.77 each on average. These counts move charge from anions to cations, so they compare only between sites with like neighbours, and to about 0.03 electron. In our tests an imbalance of under 0.2 electron followed the gradient poorly.", "Where the asymmetry is near 1, Vzz's sign and axis say little."]}, "run_times": {"this_property": ["r²SCAN single point with electric field gradients (14 atoms, 120 k-points): 17 s on 4 vCPUs (AMD EPYC).", "r²SCAN single point (14 atoms, 120 k-points): 22 s on 4 vCPUs (AMD EPYC).", "Together these used 2.6 vCPU-minutes."]}}